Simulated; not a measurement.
{"formula": "CoRh2Ir8", "space_group": "C2/m", "property": "Mössbauer parameters", "of": {"nucleus": "193Ir"}, "method": {"name": "r²SCAN", "program": "dft", "known_error": "These runs use the DFT code's usual PAW data, as the ground state did."}, "notes": ["The hyperfine field rests on the calculated magnetic order, leaves out its orbital and dipolar parts, which can be as large, and isn't given as a value. It has hardly been tested at this nucleus, and may be several times off.", "Spin–orbit coupling is left out, which can move the gradients at and beside Ir. In our tests it moved some heavy elements' by next to nothing, and Bi's in Bi₂Se₃ by over half.", "The gradients are those of the magnetic state, whose order, uneven filling of the orbitals or slight distortion can give a site a gradient or an asymmetry that the structure's symmetry forbids.", "Where the asymmetry is near 1, the signs and Vzz's axis say little.", "The line was fitted to shifts from −2.26 to +0.26 mm/s, so one outside that range may be further off.", "The remaining notes are on the crystal's structure and ground state.", "r²SCAN puts the magnetic metals Cr, Fe and Co too low in energy beside many of their compounds, so one that has been made can seem unstable, most of all where that element is among its competing phases.", "r²SCAN can give a metal moments that are too large, or that the real one lacks, and can choose the wrong order."], "caution": "Some of these results are doubtful; see the notes after them.", "structure": {"cell": {"a": 13.746, "b": 3.814, "c": 6.027, "beta": 105.22}, "sites": [["Co", "2a", 0, 0, 0], ["Rh", "4i", 0.2721, 0, 0.3611], ["Ir", "4i", 0.0902, 0, 0.4543], ["Ir", "4i", 0.1801, 0, 0.9068], ["Ir", "4i", 0.3648, 0, 0.8204], ["Ir", "4i", 0.4559, 0, 0.2693]], "relaxed_in": "r²SCAN", "starting_structure": "a calculated one from the Alexandria database"}, "values": {"sites": {"Ir1": {"isomer_shift_mm_per_s": 0.33, "quadrupole_splitting_mm_per_s": 0.26, "Vzz_1e21_V_per_m2": 1.58, "asymmetry": 0.74, "Vzz_axis": "along its bonds to Co and Ir", "contact_hyperfine_field_T": null}, "Ir2": {"isomer_shift_mm_per_s": 0.31, "quadrupole_splitting_mm_per_s": 0.47, "Vzz_1e21_V_per_m2": 2.66, "asymmetry": 0.93, "Vzz_axis": "along its bonds to Ir and Rh", "contact_hyperfine_field_T": null}, "Ir3": {"isomer_shift_mm_per_s": 0.34, "quadrupole_splitting_mm_per_s": -0.71, "Vzz_1e21_V_per_m2": -4.48, "asymmetry": 0.45, "Vzz_axis": "at 49° to its shortest bond (to Ir)", "contact_hyperfine_field_T": null}, "Ir4": {"isomer_shift_mm_per_s": 0.31, "quadrupole_splitting_mm_per_s": -0.71, "Vzz_1e21_V_per_m2": -4.49, "asymmetry": 0.33, "Vzz_axis": "at 46° to its shortest bond (to Ir)", "contact_hyperfine_field_T": null}}, "mean_isomer_shift_mm_per_s": 0.32}, "ground_state": {"method": "r²SCAN", "program": "dft", "energy_above_hull_meV_per_atom": 14, "magnetic_order": "antiferromagnetic"}, "notes_on_the_results": {"notes": ["The parameters are for atoms at rest. Velocities are for the γ ray of 73 keV. The splitting has the sign of eQVzz, for the ground level's tabulated quadrupole moment Q of +751 mb (Stone, IAEA, INDC(NDS)-0833, 2021). A site's number counts its element's sites in the structure's order.", "At Ir1, a coarser mesh of k-points changes the quadrupole splitting by 0.01 mm/s.", "At Ir1 the calculation gives a contact hyperfine field of size 3.2 T.", "At Ir2 the calculation gives a contact hyperfine field of size 6.7 T.", "At Ir3 the calculation gives a contact hyperfine field of size 18.1 T.", "At Ir4 the calculation gives a contact hyperfine field of size 15.1 T.", "By Löwdin's projections in the DFT code, Ir2's d orbitals hold 7.87 electrons, and dxy + dx²−y² − (dxz + dyz)/2 − dz² is +0.05, with z along the axis of Vzz; Ir3's d orbitals hold 7.86 electrons, and dxy + dx²−y² − (dxz + dyz)/2 − dz² is +0.04, with z along the axis of Vzz; Ir4's d orbitals hold 7.88 electrons, and dxy + dx²−y² − (dxz + dyz)/2 − dz² is +0.03, with z along the axis of Vzz. These counts move charge from anions to cations, so they compare only between sites with like neighbours, and to about 0.03 electron. A positive imbalance makes Vzz more positive, but uneven p orbitals, which aren't counted, often outweigh it.", "The isomer shift is against Ir metal, from the density at the nucleus by a straight line that is fitted to the measured shifts of 7 sites. So few sites make the known error itself unsure, and five of them are complex ions, which we calculated in salts of our own choice."]}, "run_times": {"this_property": ["r²SCAN single point with electric field gradients (22 atoms, 750 k-points, spin-polarised): 2.9 min on 16 vCPUs (Intel Xeon).", "r²SCAN single point with electric field gradients on a coarser k-mesh as a check (22 atoms, 320 k-points, spin-polarised): 2.8 min on 16 vCPUs (Intel Xeon).", "r²SCAN single point (22 atoms, 320 k-points, spin-polarised): 1.9 min on 16 vCPUs (AMD EPYC).", "Together these used 2.0 vCPU-hours."]}}